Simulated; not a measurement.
{"fragment": "HCOOH", "formula": "CH2O2", "covered_by": "F*, 12 in the cell, or 10.7 a nm²", "face": "Mo(110)", "about": "Part of a network of reactions for the thermal atomic layer deposition of Mo on itself. The slab was cut from the crystal at rev-vdW-DF2's lattice (a = 3.149 Å), and is 6.7 Å thick, with its lowest 50% of atoms held. In rev-vdW-DF2's tests of this slab with Cl, CO and an adatom, a finer k-mesh than the energies' moved an energy of adsorption by up to 0.03 eV (1.5%), a wider cell (where the site was the same) by 0.02 eV (0.8%), and more held layers by 0.02 eV (0.9%), where the percentages are of those energies' mean size. ", "method": "Plane-wave PAW DFT in our DFT code. rev-vdW-DF2 made the structures and vibrations, from starts that learned potentials proposed, and r²SCAN+rVV10, optB88-vdW and RPBE are single points on those structures. optB88-vdW is close kin to rev-vdW-DF2, so their agreement shows little. RPBE has no dispersion, so it binds large fragments too weakly, to the slab and to each other. A star marks what is adsorbed. Energies are electronic, with no zero-point energy unless they say so. PET-MAD ran with D3 dispersion. The slab is Mo64, with its lowest 32 atoms held, in a cell of 1.12 nm² by 22.5 Å, with a dipole correction. Its k-mesh is 2×2 shifted for structures and 3×3 for energies, which are extrapolated from a Gaussian smearing of 0.2 eV. Each energy had a search for lower electronic states. rev-vdW-DF2's also tested for a magnet, and the other methods have spin only where it found one. In a bond or a structure the slab's atoms are marked (s) and the layer's (l), and z is from the slab's highest atom under the layer alone. Atoms count as bonded within 1.22 times the sum of their covalent radii plus 0.1 Å, and hollows of different stacking aren't told apart. Wavenumbers are with the slab held still, so by the reduced mass the stretch of a bond to one of its atoms is too low, by up to about half where that atom is much the lighter. The layer is held still too, so the stretch of a heavy atom's bond to one of its light atoms can be several times too low. The layer's copies are spectators, and whatever the equation names is added to them. Every structure has that same count, which stay whole on the slab but are arranged anew, and its energy is taken against the layer alone, as its own search arranged it, which needn't be the lowest way. What is added can squeeze the spectators into the rest of a small cell, which can cost more than on a wide face at this coverage. Only a metal atom that is added, bare or in a complex, may bond to spectators, and not if one of its ligands is their like. Any other bond to one counts as another species, and so as another step. Whether such a layer would form, or last at a process's temperature, isn't tested here.", "the_layer_alone_in_rev-vdW-DF2": {"copies_by_their_bonds": {"F to 3 Mo": 8, "F to 2 Mo": 4}}, "known_errors": ["Against 9 binding energies of H, O and small molecules on Ru, Rh and Ir, derived from measurements, the mean absolute error was 0.33 eV (29% of the mean size) in rev-vdW-DF2, 0.49 (43%) in r²SCAN+rVV10, 0.33 (29%) in optB88-vdW and 0.29 (25%) in RPBE. In rev-vdW-DF2, all of them were too strong. RPBE's error is mostly that of NH₃ and two alkanes, which it binds too weakly or not at all. In rev-vdW-DF2, 7 differences between them of over 0.2 eV (0.61 on average) were 25% off, and 100% had the right sign. So rev-vdW-DF2 missed our pass mark (0.2 eV and 25%, with differences under 50% off and 85% right in sign). Trends between faces are barely tested. No measured case had a halogen, a precursor or a large ligand, or was on Mo or a compound.", "That check is of clean faces. Among spectators only two values were checked, water's binding among O on Ru and CO's barrier to burning among O on Rh (with 0.44 of a layer, against the measured 0.5), and the mean absolute error was 0.18 eV (20% of the mean size) in rev-vdW-DF2, 0.33 (37%) in r²SCAN+rVV10, 0.18 (21%) in optB88-vdW and 0.27 (30%) in RPBE. These are too few for a pass.", "A lower arrangement may exist. A fragment that is no step's reactant has seldom had such a start.", "Of 161 random states and tops on covered faces, a search twice as long from another seed found one lower by over 0.1 eV for 29 (18%), by 1.12 eV at most, and only a higher one for 25. It found one for 1 of the 2 that had none.", "In 14 random cases with no spin in the narrower cells, VASP's r²SCAN+rVV10 gave the saddles' heights over their two ends within 0.008 eV of this program's on average (1.0% of their mean size), and 0.04 eV at worst."], "search": "The learned potential PET-MAD relaxed 72 starts, and then 32 changes to the lowest. Another learned potential relaxed the lowest again. DFT relaxed 5 of the proposed structures.", "reaction": "HCOOH(g) → HCOOH*", "its_energy_eV": {"covered": {"rev-vdW-DF2": -1.4, "r²SCAN+rVV10": -1.69, "optB88-vdW": -1.4, "RPBE": -0.36, "range": "1.33 eV, 110% of their mean size (0.29 eV without RPBE)", "signs": "agree"}, "clean": {"rev-vdW-DF2": -1.69, "r²SCAN+rVV10": -1.93, "optB88-vdW": -1.72, "RPBE": -0.67}}, "rise_from_the_clean_face_eV": {"rev-vdW-DF2": 0.29, "r²SCAN+rVV10": 0.25, "optB88-vdW": 0.32, "RPBE": 0.31, "range": "0.07 eV, 24% of their mean size (0.07 eV without RPBE)", "signs": "agree"}, "in_rev-vdW-DF2": {"bonded": "O to 2 Mo; C to 3 Mo; O to 1 Mo", "bonded_on_the_clean_face": "O to 2 Mo; C to 1 Mo; O to 1 Mo", "bonds_to_the_slab_Å": {"O1–Mo(s)": [2.12, 2.23], "C2–Mo(s)": [2.33, 2.58, 2.6], "O4–Mo(s)": [2.18]}, "own_bonds_Å": {"O1–C2": 1.39, "C2–H3": 1.1, "C2–O4": 1.46, "O4–H5": 0.98}, "bader_charge_e": -0.85, "bader_charges_e": {"O1": -1.08, "C2": 0.56, "H3": 0.11, "O4": -1.04, "H5": 0.6}, "work_function_eV": {"the_layer_alone": 5.59, "with_it": 5.41}, "wavenumbers_cm-1": "131 156 247 334 350 445 548 604 770 940 1106 1163 1238 2972 3483", "to_the_nearest_spectators_Å": ["H5–F(l) 2.24", "H3–F(l) 2.59", "O1–F(l) 2.91"], "structure_Å": "O1 0.00 0.00 1.54; C2 1.38 -0.03 1.74; H3 1.68 -0.73 2.53; O4 1.82 1.32 2.12; H5 1.06 1.80 2.52; Mo(s) 0.11 -1.25 -0.17; Mo(s) -0.86 1.31 -0.05; Mo(s) 2.78 -1.26 -0.04; Mo(s) 2.11 1.30 -0.04; F(l) -0.47 2.96 1.36; F(l) 3.45 -2.39 1.64; F(l) -2.90 0.01 1.68"}, "run_times": ["a search for a fragment's layers with the learned potential PET-MAD (90 atoms): 5,253 s on 16 vCPUs (AMD EPYC).", "anneals by molecular dynamics, and relaxations with a learned potential, and not DFT (76 atoms): 202 s on one shared H100.", "relaxations with a learned potential, and not DFT, 2 runs (76 to 81 atoms): 1 to 2 s each on one shared H100.", "rev-vdW-DF2 relaxation of a slab in our DFT code, 10 runs (76 to 81 atoms): 44 to 462 s each on 16 vCPUs (AMD EPYC, Intel Xeon).", "rev-vdW-DF2 single point on a slab in our DFT code, with a search for lower electronic states, 4 runs (76 to 81 atoms): 23 to 1,017 s each on 16 vCPUs (AMD EPYC, Intel Xeon).", "a search for a fragment's poses with the learned potential PET-MAD (69 atoms): 295 s on 16 vCPUs (AMD EPYC).", "a search for a fragment's poses among spectators with the learned potential PET-MAD (81 atoms): 370 s on 16 vCPUs (AMD EPYC).", "r²SCAN+rVV10 single point on a slab in our DFT code, with a search for lower electronic states, 2 runs (76 to 81 atoms): 183 to 319 s each on 16 vCPUs (Intel Xeon).", "optB88-vdW single point on a slab in our DFT code, with a search for lower electronic states, 2 runs (76 to 81 atoms): 45 to 152 s each on 16 vCPUs (AMD EPYC, Intel Xeon).", "RPBE single point on a slab in our DFT code, with a search for lower electronic states, 2 runs (76 to 81 atoms): 31 to 108 s each on 16 vCPUs (AMD EPYC, Intel Xeon).", "rev-vdW-DF2 force constants of an adsorbate by finite differences in our DFT code (81 atoms): 1,909 s on 16 vCPUs (Intel Xeon)."]}